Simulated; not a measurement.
{"formula": "GeTeSe", "space_group": "Immm", "property": "Seebeck coefficient against doping and temperature", "of": {"carriers": "electrons"}, "method": {"name": "Boltzmann equation at a constant relaxation time, on HSE06's bands with spin–orbit coupling, as our own script fitted them to its levels and r²SCAN's", "program": "The DFT code and BoltzTraP2 26.3.1", "known_error": "In our tests on five undoped semimetals at 300 K, it had the wrong sign in two, and missed the measured coefficients by 8 to 79 μV/K, while it gave another, Fe₂VAl, a false gap of about 1 eV. In later tests with the DFT code on ScAs and WSi₂, whose bands overlap by over 1 eV, it had the right signs, and missed their small coefficients by up to 7 μV/K. Our only test on a doped crystal whose bands overlap by over 0.1 eV in r²SCAN was Cu₃SbSe₄, which is really a semiconductor, and there it missed measured coefficients by up to 370 μV/K."}, "notes": ["BoltzTraP2 interpolated the bands from 667 k-points that symmetry leaves distinct, and misses further points near the edges by about 6 meV.", "Each mass is that of one parabolic band with as many electrons and the same conductivity or Seebeck coefficient. Those are of the electrons alone, and count the undoped crystal's own among them.", "The values without an axis are for grains of all orientations side by side.", "While one sign of carrier conducts, the coefficient depends on how the relaxation time changes with energy, and not on its length. The second set of values has scattering in proportion to the density of states, which in doped crystals missed measurements by more, nearly always falling short, and sometimes had the wrong sign. Among undoped semimetals it had the measured sign in CoSi, NbP, NbAs, TaAs and ScAs, but on r²SCAN's bands not in Fe₂VAl.", "Doping only moves the Fermi level in the static crystal's bands, which is crude at 10²¹ per cm³. Phonon drag and polarons are left out, and whether the crystal can be so doped or so heated isn't calculated."], "caution": "Some of these results are doubtful; see the notes after them.", "values": {"seebeck_coefficient_microvolt_per_K": null}, "structure": {"cell": {"a": 3.752, "b": 7.76, "c": 12.373}, "sites": [["Ge", "4i", 0, 0, 0.1351], ["Te", "4g", 0, 0.2572, 0], ["Se", "4j", 0.5, 0, 0.2585]], "relaxed_in": "r²SCAN+rVV10", "starting_structure": "a calculated one from the Alexandria database"}, "ground_state": {"method": "r²SCAN+rVV10", "program": "dft", "energy_above_hull_meV_per_atom": 65, "magnetic_order": "none"}, "notes_on_the_results": {"notes": ["The fit to HSE06's levels misses by more than our check allows. So the figures are only a guide, and aren't counted as this crystal's values.", "The bands are r²SCAN's, corrected by a fit to HSE06's own levels at 66 k-points. Near the edges the fit misses a point that is left out of it by about 39 meV, on average.", "The bands have an overlap of 0.35 eV, against an overlap of 0.55 eV in r²SCAN with spin–orbit coupling. A narrow gap or an overlap can change much with the method, and these results with it. HSE06 was made self-consistent on a thin k-mesh, which can widen a narrow gap by about 0.05 eV.", "Within 0.3 eV of their bottom, the conduction bands have minima at a point near k = (0.09, 0, 0.07) (2 valleys) and at Γ (one valley, 0.02 eV higher). Here k is in the reciprocal axes of the conventional cell. Near the conduction band's bottom the fit misses one of HSE06's own levels by 26 meV, so a valley there may be only the fit's, and the electrons' masses and coefficients may be well off. Valleys with a barrier of under 15 meV between them count as one.", "If the real crystal has a gap, even HSE06 may leave it too narrow or closed, since the structure was relaxed without one, which can move the bonds that set it.", "The undoped crystal's own electrons and holes change the coefficient by 10 μV/K or more up to 10²⁰ per cm³ at 300 K, up to 10²⁰ at 600 K and up to 10²¹ at 900 K, and the second set's often at heavier doping and lower temperature too. Those values hang on the overlap, and on giving electrons and holes the same relaxation time.", "The undoped values hang on the overlap, and the coefficient above all on the assumption that electrons and holes have the same relaxation time.", "The highest power factor is sought among the dopings of 10¹⁷ to 10²¹ per cm³ that give the coefficient the carriers' own sign, and leave the Fermi level within 0.5 eV of the overlap. At 900 K it is still rising at one of those limits. At 300, 600 and 900 K its coefficient is under 100 μV/K in size, so the carriers' own conduction of heat would leave a poor thermoelectric."]}, "run_times": {"this_property": ["r²SCAN single point, 2 runs (6 atoms): 8 s (48 k-points) and 24 s (540 k-points) on 4 vCPUs (Intel Xeon).", "r²SCAN single point with band energies, 2 runs (6 atoms, 288 k-points): 8 s (bands at 192 k-points) and 24 s (bands at 645 k-points) on 16 vCPUs.", "r²SCAN single point with band energies, 2 runs (6 atoms, 288 k-points): 14 s (bands at 25 k-points) and 21 s (bands at 28 k-points) on 4 vCPUs (Intel Xeon).", "r²SCAN+SOC single point with band energies, 12 runs (6 atoms, 288 k-points): from 7 s (bands at 12 k-points) to 45 s (bands at 135 k-points) on 16 vCPUs, summing to 5.7 min.", "Gaussian-process model of a hybrid's correction to the bands, 5 runs: 2 s each on 4 vCPUs (AMD EPYC), summing to 10 s.", "HSE06+SOC single point with band energies, 4 runs (6 atoms, 36 k-points, light settings): from 1.7 min (bands at 12 k-points) to 2.0 min (bands at 18 k-points) on 16 vCPUs (Intel Xeon), summing to 7.3 min.", "BoltzTraP2, band interpolation and Boltzmann transport (6 atoms, 5 bands, 667 irreducible k-points): 22 s on 4 vCPUs (AMD EPYC).", "BoltzTraP2, band interpolation and search for valleys (6 atoms, 5 bands, 667 irreducible k-points): 22 s on 4 vCPUs (AMD EPYC).", "Together these used 3.8 vCPU-hours."]}}